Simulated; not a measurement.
{"formula": "Ba6Mg7F26", "space_group": "Immm", "property": "lattice thermal conductivity", "of": {"temperature_K": 600}, "method": {"name": "the phonons' Boltzmann equation with three-phonon, four-phonon and isotope scattering, and wave-like tunnelling between branches, on forces from r²SCAN", "program": "The DFT code, phono3py 4.13 and FourPhonon 1.3, with our own scripts for the force constants", "known_error": "In our tests near 300 K, some in PBEsol, crystals that were too anharmonic for this method or had imaginary modes came out at 0.3 to 4 times the measured value."}, "notes": ["The crystal is taken as perfectly ordered, and any mixing of its elements on one kind of site, as in a solid solution, would usually lower the conductivity, and greatly if their masses differ widely.", "An element's sites are numbered in the order in which the structure lists them.", "Wavevectors q are in the reciprocal axes of the conventional cell.", "The remaining notes are on the crystal's structure and ground state.", "The gap of a halide in r²SCAN is typically 25 to 35% too narrow, by our tests."], "caution": "Some of these results are doubtful; see the notes after them.", "structure": {"cell": {"a": 5.834, "b": 12.132, "c": 15.038}, "sites": [["Ba", "4i", 0, 0, 0.1468], ["Ba", "8l", 0, 0.2395, 0.351], ["Mg", "2b", 0, 0.5, 0.5], ["Mg", "4f", 0.2532, 0.5, 0], ["Mg", "4g", 0, 0.2323, 0], ["Mg", "4j", 0.5, 0, 0.2789], ["F", "4i", 0, 0, 0.4113], ["F", "4j", 0.5, 0, 0.1303], ["F", "4j", 0.5, 0, 0.4108], ["F", "8l", 0, 0.2193, 0.1274], ["F", "8n", 0.2507, 0.1123, 0], ["F", "8n", 0.2562, 0.3367, 0], ["F", "16o", 0.2322, 0.3865, 0.2421]], "relaxed_in": "r²SCAN", "starting_structure": "a calculated one from the Materials Project"}, "values": {"conductivity_W_per_m_K": null}, "ground_state": {"method": "r²SCAN", "program": "dft", "energy_above_hull_meV_per_atom": 1, "magnetic_order": "none"}, "notes_on_the_results": {"notes": ["The conductivity isn't settled, since at 600 K the calculated widths of its phonons are on average 14.9% of their frequencies, and we trust this perturbation theory only up to 8%. Without four-phonon scattering, whose calculated rates are unsure once they are so high, the mean width would be 8.9%. The fitted force constants give no imaginary phonon.", "The solution itself came to 0.98 W/(m K), as a mean over directions. That and the figures below may be far off, and count as no values. In our tests, crystals that were too anharmonic mostly came out at 0.4 to 0.9 times their measured conductivities, but CuI at 4 times. The force constants were fitted to the forces in 38 randomly displaced supercells, with Born charges found by perturbation theory with r²SCAN.", "By direction, the solution came to 1.11 W/(m K) along a, 0.94 along b and 0.88 along c.", "The heat capacity is 2.91 MJ/(m³ K). In displacements as large as classical thermal motion's, the cubic forces are 26% of the harmonic ones. The strongest bonds set that figure, which says little of a loosely held atom. Over all the modes, most of which carry little heat, the phonons' widths are on average 14.9% of their frequencies, and would be 8.9% without four-phonon scattering. Four-phonon collisions make 35% of the scattering of those that carry the heat.", "Half of the heat is carried by phonons below 69 cm⁻¹, and nine tenths below 376, in a spectrum that reaches 582. Half is carried by free paths of over 0.49 nm, in modes that hold 2.4% of the heat capacity. Half is carried by phonons that are faster than 1.7 km/s, and half by those that live longer than 0.34 ps. These medians follow whichever modes still carry the heat, so more scattering can raise them.", "By frequency, in steps of 50 cm⁻¹ from zero, the shares of the heat are 43, 13, 6, 7, 5, 7, 8, 3, 3 and 3%, with 3% above 500. By branch, counted from the lowest at each wavevector, the first 6 carry 17, 12, 8, 10, 3 and 1%, and the other 111 together 51%.", "These are the 8 modes with the largest shares of the heat on this mesh of 126 wavevectors, each with its number of equivalent wavevectors, its frequency, speed and lifetime, and their joint share: branch 4 at q = (0, 1/3, 0), ×2, 45 cm⁻¹, 4.2 km/s, 2.1 ps, 4.6%; branch 3 at q = (0, 0, 1/3), ×2, 31 cm⁻¹, 4.0 km/s, 3.0 ps, 4.4%; branch 1 at q = (1/7, 0, 0), ×2, 24 cm⁻¹, 2.9 km/s, 3.6 ps, 3.2%; branch 2 at q = (1/7, 0, 1/3), ×4, 28 cm⁻¹, 2.7 km/s, 1.9 ps, 2.3%; branch 4 at q = (1/7, 0, 0), ×2, 41 cm⁻¹, 4.6 km/s, 0.97 ps, 2.2%; branch 1 at q = (0, 0, 1/3), ×2, 15 cm⁻¹, 2.4 km/s, 4.0 ps, 2.0%; branch 1 at q = (1/7, 0, 1/3), ×4, 23 cm⁻¹, 1.9 km/s, 2.9 ps, 1.9%; branch 2 at q = (1/7, 0, 0), ×2, 25 cm⁻¹, 3.0 km/s, 2.0 ps, 1.9%. The modes nearest Γ also stand for the longer waves that the mesh misses, so their shares, and those of the lowest frequencies, depend on the mesh. The four-phonon rates are sampled at random, so the lifetime and share of a mode that is scattered mostly that way can be far off.", "It would be 16% higher without four-phonon scattering, the same with one isotope of each element, and the same by relaxation times, which treat every collision as resisting the flow. Tunnelling between modes gives 78% of it, or 0.76 W/(m K), which is left out of the shares of the heat above. Our own correction for the longest sound waves, which phono3py's mesh samples poorly, gives 3% of the conductivity. In grains of 100 nm, whose walls scatter every phonon, it is 0.97 W/(m K), or 99% as much. Of the heat in those grains, tunnelling aside, half is carried below 75 cm⁻¹ and nine tenths below 383, and the lowest three branches carry 35%. With the bulk crystal's tunnelling, the conductivity within such a grain is 1.11 W/(m K) along a, 0.93 along b and 0.87 along c. Tunnelling isn't calculated again for the mean values without four-phonon scattering, with one isotope of each element and in grains, but is held at 0.76 W/(m K).", "By the fitted force constants, the lowest optical mode at Γ is 13 cm⁻¹, with 53% of its kinetic energy on F (12% on F5 and 11% on F2) and 38% on Ba (31% on Ba2); and the lowest mode of the waves that double the cell, at q = (0, 1/2, 1/2), is 32 cm⁻¹, with 62% of its kinetic energy on Ba (38% on Ba2 and 24% on Ba1) and 31% on F. Under 40 cm⁻¹ the fit can be off by tens of cm⁻¹, and can hide a weak instability.", "At 600 K its phonons are strongly damped. Heat then also shifts their frequencies, which is left out, and can change the value by a third or more.", "In its harmonic spectrum, by frozen waves, a mode at Γ or on the zone's boundary is too soft, beside the calculation's noise, to be sure of its frequency or that it's real."]}, "run_times": {"this_property": ["Drawing of randomly displaced supercells: 4 s on 4 vCPUs (AMD EPYC).", "r²SCAN single point, 40 runs: from 14 s (156 atoms, 2 k-points) to 70 s (195 atoms, 4 k-points) on 16 vCPUs (AMD EPYC), summing to 18 min.", "r²SCAN single point, 2 runs (117 atoms, 1 k-point): 26 s each on 4 vCPUs (AMD EPYC).", "r²SCAN DFPT permittivity and Born charges with their ground state (39 atoms, 24 k-points, further k-points of its own for the field's response): 16 s on 16 vCPUs (AMD EPYC).", "phono3py and FourPhonon, phonon Boltzmann transport with three-phonon scattering and randomly sampled four-phonon processes, after a fit of force constants to given forces (39 atoms, 126 three-phonon q-points): 6.0 min on 16 vCPUs (AMD EPYC).", "Together these used 6.4 vCPU-hours."]}}